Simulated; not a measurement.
{"formula": "BaSr2MgSi2O8", "space_group": "P-3m1", "property": "relaxed structure and formation energy", "method": {"name": "r²SCAN", "program": "dft", "known_error": "On oxides and halides in our tests, it missed measured formation enthalpies by 0.07 eV per atom and volumes by 1% on average. Its competing phases and elements may have used one too. Put on one zero, their energies agreed within 0.13 meV per atom in nine of ten, but about one magnetic run in fifty ended in another state."}, "notes": ["A learned potential took the relaxation's first steps, and DFT finished it. No distortion of lower symmetry was looked for, except any that an order of spins or orbitals brings, so the crystal may be unstable against one.", "The hull is built from a list of measured and predicted phases of these elements, in the same method. Most of those were relaxed by a learned potential and then loosely by DFT, which in a few left the potential's cell as it was.", "A label such as O1 counts that element's sites, in the structure's order.", "Our list of phases has no other structure of this formula, so none was compared.", "The gap in r²SCAN is typically 20 to 30% too narrow, by our tests."], "values": {"formation_energy_eV_per_atom": -3.267, "energy_above_hull_meV_per_atom": 0, "cohesive_energy_eV_per_atom": 6.08, "band_gap_eV": 5.76, "gap_is_direct": false, "least_direct_gap_eV": 5.91, "density_g_per_cm3": 4.71, "volume_Å3_per_atom": 13.11, "magnetic_order": "none", "dimensions_of_bonding": 3, "is_polar": false, "nearest_neighbours_Å": {"Si–O": 1.6, "Mg–O": 2.08, "Sr–O": 2.38, "Ba–O": 2.81}, "neighbours": {"Ba": "12 O (6 at 2.81 and 6 at 3.17 Å)", "Sr": "10 O (1 at 2.38, 6 at 2.75 and 3 at 2.82 Å)", "Mg": "6 O at 2.08 Å [MgO₆ octahedron]", "Si": "4 O (1 at 1.60 and 3 at 1.64 Å) [SiO₄ tetrahedron, angles 105 to 114°]", "O1": "1 Si at 1.60 Å, 1 Sr at 2.38 Å and 3 Ba at 3.17 Å", "O2": "1 Si at 1.64 Å, 1 Mg at 2.08 Å, 3 Sr (2 at 2.75 and 1 at 2.82 Å) and 1 Ba at 2.81 Å"}, "shortest_distances_of_other_pairs_Å": {"Sr–Si": 3.04, "Sr–Mg": 3.37, "Ba–Mg": 3.51, "Ba–Si": 3.56, "Mg–Si": 3.7, "Sr–Sr": 3.9, "Ba–Sr": 3.96}, "lowest_mixture_of_other_formulas": [{"formula": "BaSrSiO4", "space_group": "P2_12_12_1", "share_of_atoms": 0.5, "formation_energy_eV_per_atom": -3.295, "structure_is_by_analogy": true}, {"formula": "Sr2MgSi2O7", "space_group": "P-42_1m", "share_of_atoms": 0.429, "formation_energy_eV_per_atom": -3.246, "structure_is_from": "the Materials Project"}, {"formula": "MgO", "space_group": "Fm-3m", "share_of_atoms": 0.071, "formation_energy_eV_per_atom": -2.973, "structure_is_from": "the Materials Project"}], "energy_above_that_mixture_meV_per_atom": -16}, "structure": {"cell": {"a": 5.495, "c": 7.02}, "sites": [["Ba", "1a", 0, 0, 0], ["Sr", "2d", "1/3", "2/3", 0.3381], ["Mg", "1b", 0, 0, 0.5], ["Si", "2d", "1/3", "2/3", 0.7706], ["O", "2d", "1/3", "2/3", 0.9988], ["O", "6i", 0.1751, 0.8249, 0.6771]], "relaxed_in": "r²SCAN", "before_relaxation": {"source": "a calculated one from the Materials Project", "space_group": "P-3m1", "cell": {"a": 5.564, "c": 7.089}, "sites": [["Ba", "1a", 0, 0, 0], ["Sr", "2d", "1/3", "2/3", 0.3354], ["Mg", "1b", 0, 0, 0.5], ["Si", "2d", "1/3", "2/3", 0.77], ["O", "2d", "1/3", "2/3", 0.9983], ["O", "6i", 0.1752, 0.8248, 0.6774]]}}, "notes_on_the_results": {"notes": ["Through its 12 O, Ba shares faces with 6 Sr and 2 Mg, edges with 6 Ba and 6 Si, and corners with 6 Sr. Through its 10 O, Sr shares faces with 3 Ba, 3 Sr, 3 Mg and 1 Si, edges with 3 Si, and corners with 3 Ba, 6 Sr and 1 Si. Through its 6 O, Mg shares faces with 2 Ba and 6 Sr, and corners with 6 Si. Through its 4 O, Si shares a face with 1 Sr, edges with 3 Ba and 3 Sr, and corners with 1 Sr and 3 Mg.", "The formation energy is relative to bcc Ba, fcc Sr (ferromagnetic in r²SCAN, unlike the real metal; the moments lower that metal by about 8 meV per Sr atom), hcp Mg, diamond Si and O₂ molecules.", "The relaxed crystal is itself among the listed phases, one from the Materials Project, and the Materials Project or the COD lists a sample in its space group.", "No moments survive from a start with parallel spins.", "The band gap is indirect, from K to Γ. The least direct gap lies at Γ."]}, "run_times": {"relaxation_and_ground_state": ["r²SCAN single point, 2 runs (14 atoms): 11 s (72 k-points, spin-polarised) and 14 s (288 k-points) on 4 vCPUs (AMD EPYC).", "r²SCAN relaxation (14 atoms, 72 k-points, 4 steps): 13 s on 4 vCPUs (AMD EPYC).", "r²SCAN single point with band energies, 2 runs (14 atoms, 72 k-points): 4 s (bands at 7 k-points) and 14 s (bands at 39 k-points) on 4 vCPUs (AMD EPYC).", "Together these used 3.7 vCPU-minutes."]}}